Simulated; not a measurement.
{"formula": "RbScP2S6", "space_group": "Fdd2", "property": "refractive index and optical absorption", "method": {"name": "r²SCAN+rVV10 by independent particles, moved to HSE06's gap, without excitons, local fields, phonons or spin–orbit coupling", "program": "dft", "known_error": "In our tests on 54 crystals with direct gaps over 1.2 eV, it missed the refractive index measured below the gap by 3% on average, while Abbe numbers were about a quarter too high, and absorption near the edge was often only half the measured."}, "notes": ["Local fields, which are strong in a molecule or a molecular ion, would lower the index most along its bonds, and can halve the birefringence.", "The onsets share the error of HSE06's gap. In our tests on 150 semiconductors to which it gave 1 to 4 eV, HSE06 missed the measured gap by 0.3 eV on average, and was up to about 1 eV too narrow in ionic ones.", "Coordinates of k are in the reciprocal axes of the conventional cell.", "The remaining notes are on the crystal's structure and ground state.", "The gap in r²SCAN+rVV10 is typically 20 to 30% too narrow, by our tests."], "structure": {"cell": {"a": 9.714, "b": 10.701, "c": 22.138}, "sites": [["Rb", "8a", 0, 0, 0], ["Sc", "8a", 0, 0, 0.3544], ["P", "16b", 0.0953, 0.4368, 0.6905], ["S", "16b", 0.0256, 0.2412, 0.3737], ["S", "16b", 0.0379, 0.2578, 0.6746], ["S", "16b", 0.068, 0.2085, 0.5234]], "relaxed_in": "r²SCAN+rVV10", "starting_structure": "a guess, made by putting other elements into another crystal's structure, and relaxing or resizing it with learned potentials"}, "values": {"refractive_index_at_long_wavelengths": 2.09, "electronic_permittivity": 4.35, "refractive_index_at_589_nm": 2.18, "refractive_index_at_589_nm_by_polarisation": {"along a": 2.12, "along b": 2.15, "along c": 2.28}, "birefringence_at_long_wavelengths": 0.135, "birefringence_at_589_nm": 0.161, "abbe_number": 14, "onset_of_direct_absorption_at_1_per_μm_eV": 3.66, "onset_above_band_gap_eV": 0.0, "onset_of_direct_absorption_at_10_per_μm_eV": 3.69, "direct_absorption_at_589_nm_per_μm": 0, "efficiency_of_an_ideal_solar_cell_0.5_μm_thick_by_direct_absorption_percent": 0.7}, "ground_state": {"method": "r²SCAN+rVV10", "program": "dft", "energy_above_hull_meV_per_atom": 11, "magnetic_order": "none"}, "notes_on_the_results": {"notes": ["Every transition is moved up by 0.77 eV, which makes the least direct gap 3.66 eV, as in HSE06. That is also its band gap.", "The transition across r²SCAN+rVV10's least direct gap, at a point near k = (0.49, 0.37, 0), is weak: its Kane energy 2|p|²/m is 0.63 eV, as a mean over polarisations (0.36 along a, 0.76 along b and 0.76 along c). The first transition at that point whose mean Kane energy is 1 eV or more lies 1.39 eV higher. But absorption is strong just above that gap, so the transition across the least direct gap doesn't describe the edge.", "Up to 11 eV, the mean ε₂, smoothed by 0.1 eV, has 5 peaks, of which the lowest in energy and the most prominent are 4.4 at 4.3 eV, 4.9 at 5.8 eV, 4.6 at 8.1 eV and 6.0 at 9.2 eV."]}, "run_times": {"this_property": ["HSE06 single point with band energies (20 atoms, 25 k-points, bands at 6 k-points): 32 s on 32 vCPUs (AMD EPYC).", "r²SCAN+rVV10 single point with independent-particle optics (20 atoms, 32 k-points, 178 bands, k·p interpolation between the k-points): 59 s on 4 vCPUs (AMD EPYC).", "r²SCAN+rVV10 single point with independent-particle optics (20 atoms, 32 k-points, 1 k-point for the optics, 53 empty bands): 62 s on 4 vCPUs (AMD EPYC).", "Together these used 25 vCPU-minutes."]}}